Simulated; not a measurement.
{"formula": "RaThN2", "space_group": "P6_3/mmc", "property": "orbital make-up of the electronic states", "method": {"name": "r²SCAN, with Löwdin's projections of the states", "program": "our DFT code", "known_error": "In our tests on 61 crystals, our DFT code and VASP agreed within 0.05 eV on a centre and 1 point on a share nine times in ten, but another choice of orbitals often changes a share by 10 to 60% of itself, and typically moves a centre by 0.1 eV, or by 0.3 for an early metal's d and 0.7 for a metal's p."}, "notes": ["Our DFT code projects the states on free atoms' orbitals, made orthogonal by Löwdin's method, and our own script averages over energy, so counts and shares are approximate.", "A shell's centre is the mean energy of the middle 80% of its filled states, over all its element's atoms, and its marks are the means around their 10% and 90% points. Its count includes its share of the bonds, so a formally empty shell has one too.", "What a shell has below the lowest energy that is counted, as in the 2s bands of N, O and F, is left out, so its count can be short.", "Energies are from the valence-band top, and states are counted down to −12 eV. A shell may have gaps between its marks, so its centre is a mean and needn't be a level. Weight in a distant band can pull a mark far out, and the centre too.", "The shares of the highest filled and the lowest empty state are means over any states that are degenerate with them. Those within 0.3 eV can differ, since a flatter band nearby can outweigh that state.", "In reality the 5f states of Th are much changed by spin–orbit coupling and by correlation, which are left out, so their figures are only a rough guide.", "The rest of the states lies in shells that aren't named, such as most elements' outer s, or in no orbital, as between the atoms. Most metals' empty p shells aren't projected on, so their neighbours' counts and shares take in part of that weight.", "The empty d shell of Ra is projected on for the shares, and not for the counts.", "The d shells of Ra and Th are wide enough to take in part of the neighbours' states, so their weight in the filled states can be too high.", "The f shell of Th is empty in the free atom, so its count is mixed in from other states, and its weight in the filled states depends much on the projection.", "These states are calculated without spin–orbit coupling, which would split Th 5f and Th 6d.", "The remaining notes are on the crystal's structure and ground state.", "Nearly all the compounds of Ra from which the hull is built are copies of like elements' compounds, so a missing competing phase is likelier than usual."], "values": {"filled_shells": {"Th 6d": {"electrons_per_atom": 1.8, "centre_eV": -1.98, "lower_mark_eV": -6.3, "upper_mark_eV": -0.9}, "Th 5f": {"electrons_per_atom": 0.6, "centre_eV": -1.17, "lower_mark_eV": -5.0, "upper_mark_eV": -0.5}, "N 2p": {"electrons_per_atom": 4.2, "centre_eV": -1.42, "lower_mark_eV": -2.6, "upper_mark_eV": -0.5}}, "shares_within_0.3_eV_of_the_valence_band_top_percent": {"N 2p": 78, "Th 5f": 7, "Ra 6d": 3, "Th 6d": 2, "the rest": 9}, "shares_within_0.3_eV_of_the_conduction_band_bottom_percent": {"Ra 6d": 52, "Th 6d": 35, "N 2p": 4, "Th 5f": 2, "the rest": 7}, "shares_of_the_highest_filled_state_percent": {"N 2p": 85, "Th 5f": 7, "the rest": 7}, "shares_of_the_lowest_empty_state_percent": {"Ra 6d": 55, "Th 6d": 37, "N 2p": 1, "the rest": 7}}, "structure": {"cell": {"a": 3.79, "c": 13.152}, "sites": [["Ra", "2c", "1/3", "2/3", 0.25], ["Th", "2a", 0, 0, 0], ["N", "4f", "1/3", "2/3", 0.5948]], "relaxed_in": "r²SCAN", "starting_structure": "a calculated one, made by putting other elements into a structure from the Materials Project or the Crystallography Open Database, with its cell estimated from like compounds, by learned potentials and a fit to DFT's volumes"}, "ground_state": {"method": "r²SCAN", "program": "our DFT code", "energy_above_hull_meV_per_atom": 0, "magnetic_order": "none"}, "notes_on_the_results": {"notes": ["The remaining notes are on the crystal's structure and ground state.", "At its size, the gap in r²SCAN is typically 20 to 40% too narrow, by our tests, and can be under half the real one."]}, "run_times": {"this_property": ["Our DFT code, r²SCAN single point with density of states, 2 runs (8 atoms, 243 k-points, 1,445-point k-mesh for the density of states): 6 to 12 s each on 16 vCPUs.", "Of these, the runs added for the analysis of the shells (methods run: r²SCAN) used 3.2 vCPU-minutes.", "Of these, the runs added for the analysis of the band edges (methods run: r²SCAN) used 96 vCPU-seconds.", "A calculation may also rest on runs that weren't added for it."]}}